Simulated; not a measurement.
{"film": "amorphous In–Ga–Zn oxide (In:Ga:Zn = 1:1:2)", "defect": "an oxygen vacancy", "method": "Plane-wave PAW DFT in VASP 6.6.1, with the potentials In_d, Ga_d_GW, Zn, O and H, at 450 eV, in a periodic amorphous cell of about 72 metal atoms, made self-consistent at the one k-point (¼, ¼, ¼). Each run begins with a rough one in PBEsol, which in a charged cell gives a BRMIX warning, as it starts from neutral atoms. Every run is a single point at a structure that r²SCAN relaxed in our DFT code, in a cell that a learned potential had quenched. A defect's structure is a minimum from a search about one site. It needn't be the lowest there, nor its charge the stable one. The cell has one defect for about 100 O, and a uniform background cancels any charge. Its O are matched to the perfect film's by the least movement, which also names any vacant site, and a distance from the defect is from the nearest of that site and its H. r²SCAN and LAK are meta-GGAs, and HSE06 is a screened hybrid. A shift is a core electron's binding energy, as XPS sees it, less its element's mean in the perfect cell. An initial-state shift has no hole, and is that of the depth of r²SCAN's 1s level, for the metals too. A shift with the hole comes from the cost in total energy of taking an electron from one atom's O 1s, In 3d, Ga 2p or Zn 2p shell and out of the cell, while the valence electrons relax, without spin, and the atoms and the other core electrons are held. That cost less the 1s level's depth is set against its mean over eight O, or two atoms of that metal, drawn at random from the perfect cell, and the difference is added to the initial-state shift. A defect's cell is aligned with the perfect one on the levels of the half of the atoms that lie furthest from the defect. The atoms described are any hydroxyl's O, the nearest metal to any H on metal and, where electrons are trapped, the nearby metal or pair of metals whose spheres gain most s electrons in r²SCAN. Beside an H, those must also match the metals that hold the electrons in our DFT code. If that leaves no O or no metal, the most changed one is added, which is that within 4 Å whose 1s level the defect moves most, up or down. In, Ga and Zn count as bonded to O within 2.65, 2.35 and 2.5 Å, and to H within 2.45, 2.2 and 2.25, and H to O within 1.3.", "film's_making": "The film is modelled by 8 cubic, periodic and stoichiometric cells of 162 atoms, with no surface and no hydrogen of their own. A learned potential cooled each from a melt, at 30 K/ps from 1,900 to 700 K, at no pressure. Most compositions were cooled more slowly, but those like this one then tend to crystallise. r²SCAN relaxed the cells to zero pressure, though a cube keeps a shear stress of about 1 GPa, and aged them: it put a vacancy (neutral, and +2) or a proton at each O, or a hydride beside each metal atom, relaxed, undid that and relaxed again, and kept any form that was over 0.04 eV lower with no O–O or metal–metal bond. A wider search can still find lower ones. A sputtered or ALD film isn't made so, and its structure may differ.", "known_errors": "An initial-state shift can have the wrong sign beside a defect: in our first 450 or so defects, r²SCAN's hole added 0.4 to 1.0 eV at a hydroxyl, and took 0.3 to 1.0 eV from a metal with trapped electrons, 0.2 ± 0.1 from a hydride's metal and 0.1 ± 0.2 from an O beside a vacancy. Beside a charged defect that was alone, with no free carriers, the shifts would be roughly 0.2 eV higher for each positive charge and lower for each negative one, which can be 100% of them, and that isn't added. The few drawn atoms leave the zero of the shifts with a hole unsure by about 0.04 eV, or 8% of a shift of 0.5 eV. In five defects' cells, a cutoff of 600 eV or four k-points moved r²SCAN's shifts by at most 0.01 eV, or 2% of their mean size. Between gases, such shifts were within about 5% of those of PySCF with all electrons, though each metal had only two or three gases. No larger cell was tried, and no second code has repeated a film.", "lab_check": "Against hydroxyls' measured O 1s shifts in eight crystalline hydroxides and oxyhydroxides, r²SCAN's were 14% (0.16 eV) off on average, mostly too small, which passes our bar of 25%. LAK's and HSE06's were 12% off. In amorphous InGaZnO₄, ZnGa₂O₄ and ZnAl₂O₄, seven separations of O 1s from a metal's line, less the same in that metal's own oxide, were 92% (0.23 eV) off in r²SCAN, which misses that bar, though the sources themselves scatter by 0.1 to 0.3 eV. The shifts of metal–metal bonds in GaSe and InSe had the right sign and were 33% too small, but are too few for a test. No shift at a vacancy or a hydride was checked.", "series": "XPS shifts: oxygen vacancies in amorphous In–Ga–Zn oxide (In:Ga:Zn = 1:1:2)", "cell": {"name": "cell 8, site 121", "atoms_with_no_defect": "In18 Ga18 Zn36 O90", "side_Å": 12.73, "film's_density_g/cm³": 5.67}, "charge": "0", "metals_about_the_vacant_site_in_the_perfect_film": "InZn2", "atoms_within_4_Å_of_the_defect_or_described_below,_by_their_numbers_in_this_cell,_xyz_in_Å": "the vacant site: 0.00 0.00 0.00; Zn 53: -0.36 0.79 -1.36; Zn 49: 1.41 -0.70 -0.41; In 2: -1.76 -1.03 0.26; O 98: -1.48 0.06 2.09; O 136: -1.79 2.11 -0.50; Zn 37: -1.42 1.94 1.48; In 16: 2.01 1.05 2.01; O 145: 2.23 0.12 -2.10; O 83: 0.75 2.39 -1.80; O 77: 3.08 -0.04 0.55; O 114: 1.77 -2.59 -0.01; O 115: -0.74 -2.71 1.50; O 128: -1.33 -0.05 -2.92; O 125: -1.48 -2.60 -1.23; O 140: 0.48 2.48 2.03; Zn 54: -0.38 -1.35 3.00; O 158: 1.35 -0.65 3.04; O 135: -3.52 -0.30 -0.78; O 155: 2.73 2.62 0.52; Ga 28: -1.53 -1.94 -2.92; In 9: 2.89 2.04 -1.54; Ga 21: 0.63 -3.74 0.87", "about_this_form": ["In r²SCAN this form's highest filled level lies 0.3 to 0.7 eV under the conduction edge. "], "atoms": [{"line": "O 1s of atom 98", "is": "the most changed O within 4 Å", "neighbours_(and_how_many_O_each_metal_has)": "Zn at 1.98 Å (4 O), Zn at 2.00 Å (4 O), In at 2.15 Å (5 O), In at 2.25 Å (6 O)", "from_the_defect_Å": 2.56, "in_the_perfect_film": "Zn at 1.98 Å (4 O), Zn at 1.99 Å (4 O), In at 2.18 Å (6 O), In at 2.18 Å (6 O)", "moved_from_there_Å": 0.16, "initial-state_shift_in_r²SCAN_eV": -0.42, "of_which_the_change_from_the_perfect_film_eV": 0.23, "shift_with_the_hole_eV": {"r²SCAN": -0.62, "LAK": -0.65, "HSE06": -0.68}}, {"line": "Zn 2p of atom 53", "is": "a metal with a share of the trapped electrons", "neighbours": "O at 1.99, 2.02 and 2.13 Å; nearest metal Zn at 2.50 Å", "from_the_defect_Å": 1.62, "in_the_perfect_film": "O at 1.91, 1.94, 1.95 and 2.13 Å; nearest metal In at 2.98 Å", "moved_from_there_Å": 0.29, "s_electrons_gained_in_r²SCAN": 0.06, "initial-state_shift_in_r²SCAN_eV": 0.69, "of_which_the_change_from_the_perfect_film_eV": 0.96, "shift_with_the_hole_eV": {"r²SCAN": -0.12, "LAK": -0.2, "HSE06": -0.21}}, {"line": "Zn 2p of atom 49", "is": "a metal with a share of the trapped electrons", "neighbours": "O at 1.96, 2.03 and 2.06 Å; nearest metal Zn at 2.50 Å", "from_the_defect_Å": 1.63, "in_the_perfect_film": "O at 1.89, 1.94, 1.98 and 2.02 Å; nearest metal Ga at 2.89 Å", "moved_from_there_Å": 0.3, "s_electrons_gained_in_r²SCAN": 0.05, "initial-state_shift_in_r²SCAN_eV": 0.63, "of_which_the_change_from_the_perfect_film_eV": 0.93, "shift_with_the_hole_eV": {"r²SCAN": -0.18, "LAK": -0.26, "HSE06": -0.25}}], "other_atoms_within_4_Å": {"columns": "the atom (and its neighbours), its distance from the defect in Å, its initial-state shift in r²SCAN, and the change in that from the perfect film, in eV", "rows": ["In 2 (5 O, was 6 O) 2.06 0.09 0.40", "O 136 (InGaZn2) 2.81 0.19 0.12", "Zn 37 (4 O) 2.82 0.04 0.06", "In 16 (5 O) 3.03 -0.07 0.02", "O 145 (InGaZn) 3.07 -0.26 -0.11", "O 83 (In3Zn) 3.08 -0.27 -0.03", "O 77 (InGaZn) 3.13 -0.48 0.04", "O 114 (Ga2Zn) 3.14 -0.01 -0.05", "O 115 (In2GaZn) 3.19 0.00 0.02", "O 128 (InGa2Zn) 3.21 0.02 -0.12", "O 125 (InGa2) 3.23 0.22 -0.01", "O 140 (In2Zn2) 3.24 0.01 0.01", "Zn 54 (4 O) 3.31 -0.11 0.06", "O 158 (InZn2) 3.39 -0.47 0.02", "O 135 (In2Zn) 3.62 -0.59 0.00", "O 155 (In2Zn2) 3.82 -0.06 -0.01", "Ga 28 (4 O) 3.83 0.20 -0.04", "In 9 (5 O) 3.85 -0.03 0.02", "Ga 21 (4 O) 3.89 -0.34 -0.01"]}, "initial-state_shifts_in_r²SCAN_of_the_cell's_89_O": {"mean_change_from_the_perfect_film_of_the_13_within_4_Å_eV": 0.01, "greatest_eV": {"here": 0.78, "at_the_same_sites_in_the_perfect_film": 0.78}, "number_over_+0.8_eV": {"here": 0, "at_the_same_sites_in_the_perfect_film": 0}}, "mean_seconds_for_one_hole_on_16_vCPUs,_with_the_last_two_starting_from_r²SCAN's_orbitals": {"the start in PBEsol": 226, "r²SCAN": 384, "LAK": 457, "HSE06": 2496}, "run_times": ["r²SCAN ground state, with core levels and field gradients, in VASP, 2 runs (161 to 162 atoms): 724 to 1,167 s each on 16 vCPUs (AMD EPYC).", "single points with a core hole in r²SCAN, then LAK, then HSE06, in VASP, 3 runs (161 atoms): 3,105 to 4,259 s each on 16 vCPUs (AMD EPYC).", "LAK ground state, with core levels and field gradients, in VASP (161 atoms): 832 s on 16 vCPUs (AMD EPYC).", "HSE06 ground state, with core levels and field gradients, in VASP (161 atoms): 3,785 s on 16 vCPUs (AMD EPYC)."]}